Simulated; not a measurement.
{"formula": "Ba5Rh2Au", "space_group": "I4/mcm", "property": "Bader charges", "method": {"name": "r²SCAN, with Bader's analysis of the density", "program": "our DFT code", "known_error": "In our tests on over 100 crystals, our DFT code's and VASP's mean charges of an element differed by 0.01 e in the median, and by about 0.3 e at most, in perchlorates, where our DFT code's match a calculation with all the electrons."}, "notes": ["A Bader charge is not an oxidation state: in a salt it's usually smaller, and in an alloy it also counts how the atoms share the space.", "Our own script averages the atoms' charges, and gives any maximum of the density on a bond between two like atoms of a non-metal or metalloid to those atoms.", "Electrons between the atoms, as in an electride, count as an atom's unless the density has a maximum there.", "The values leave out spin–orbit coupling."], "structure": {"cell": {"a": 8.377, "c": 15.623}, "sites": [["Ba", "4c", 0, 0, 0], ["Ba", "16l", 0.1711, 0.6711, 0.1323], ["Rh", "8h", 0.3788, 0.8788, 0], ["Au", "4a", 0, 0, 0.25]], "relaxed_in": "r²SCAN", "starting_structure": "a calculated one from the Alexandria database"}, "values": {"mean_charges_e": {"Ba": 0.95, "Rh": -1.57, "Au": -1.6}, "mean_basin_volumes_Å3": {"Ba": 32.3, "Rh": 32.9, "Au": 46.7}}, "ground_state": {"method": "r²SCAN", "program": "our DFT code", "energy_above_hull_meV_per_atom": 12, "magnetic_order": "none"}, "run_times": {"this_property": ["Our DFT code, r²SCAN single point with Bader charges (16 atoms, 200 k-points): 15 s on 16 vCPUs (AMD EPYC)."]}}